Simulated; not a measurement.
{"formula": "KCdScBr6", "space_group": "P-31c", "property": "relaxed structure and formation energy", "method": {"name": "r²SCAN+rVV10", "program": "dft"}, "notes": ["A learned potential took the relaxation's first steps, and DFT finished it. No distortion of lower symmetry was looked for, except any that an order of spins or orbitals brings, so the crystal may be unstable against one.", "The hull is built from a list of measured and predicted phases of these elements, in the same method. Most of those were relaxed by a learned potential and then loosely by DFT, which in a few left the potential's cell as it was.", "In our tests the cohesive energies of 22 transition metals missed by 0.4 eV per atom on average, and a compound carries its elements' errors in proportion.", "The formation energy is relative to bcc K, hcp Cd, hcp Sc (ferromagnetic in r²SCAN+rVV10, unlike the real metal; the moments lower that metal by about 40 meV per Sc atom) and solid Br₂.", "Our list of phases has no other structure of this formula, so none was compared.", "The gap of a halide in r²SCAN+rVV10 is typically 25 to 35% too narrow, by our tests."], "structure": {"cell": {"a": 7.017, "c": 13.803}, "sites": [["K", "2b", 0, 0, 0], ["Cd", "2c", "1/3", "2/3", 0.25], ["Sc", "2d", "2/3", "1/3", 0.25], ["Br", "12i", 0.0124, 0.3771, 0.637]], "relaxed_in": "r²SCAN+rVV10", "before_relaxation": {"source": "a calculated one from the Alexandria database", "space_group": "P-31c", "cell": {"a": 7.131, "c": 14.502}, "sites": [["K", "2b", 0, 0, 0], ["Cd", "2c", "1/3", "2/3", 0.25], ["Sc", "2d", "2/3", "1/3", 0.25], ["Br", "12i", 0.0146, 0.3801, 0.6415]]}}, "values": {"formation_energy_eV_per_atom": -1.646, "energy_above_hull_meV_per_atom": 25, "cohesive_energy_eV_per_atom": 3.35, "band_gap_eV": 3.39, "gap_is_direct": true, "least_direct_gap_eV": 3.39, "density_g_per_cm3": 3.81, "volume_Å3_per_atom": 32.7, "magnetic_order": "none", "dimensions_of_bonding": 3, "is_polar": false, "nearest_neighbours_Å": {"Sc–Br": 2.66, "Cd–Br": 2.77, "K–Br": 3.22}, "neighbours": {"K": "6 Br at 3.22 Å [KBr₆ octahedron]", "Cd": "6 Br at 2.77 Å [CdBr₆ octahedron, angles 81 to 97°]", "Sc": "6 Br at 2.66 Å [ScBr₆ octahedron, angles 86 to 97°]", "Br": "1 Sc at 2.66 Å, 1 Cd at 2.77 Å (Sc–Br–Cd 97°) and 1 K at 3.22 Å"}, "lowest_mixture_of_other_formulas": [{"formula": "KCdBr3", "space_group": "Pnma", "share_of_atoms": 0.556, "formation_energy_eV_per_atom": -1.446, "structure_is_by_analogy": true}, {"formula": "ScBr3", "space_group": "R-3", "share_of_atoms": 0.444, "formation_energy_eV_per_atom": -1.954, "structure_is_by_analogy": true}], "energy_above_that_mixture_meV_per_atom": 25}, "notes_on_the_results": {"notes": ["Through its 6 Br, Cd shares edges with 3 Sc. Through its 6 Br, Sc shares edges with 3 Cd. That count leaves out K.", "No moments survive from a start with parallel spins.", "The band gap is direct, at Γ."], "on_the_method": {"known_error": "On compounds with a large volume per atom in our tests, it missed measured formation enthalpies by 0.06 eV per atom and volumes by 1.7% on average. Its competing phases and elements may have used any of our builds. Put on one zero, their energies agreed within 0.13 meV per atom in nine of ten, but about one magnetic run in fifty ended in another state."}}, "run_times": {"relaxation_and_ground_state": ["The learned potential PET-MAD, first guess at the structure, which DFT may not use (18 atoms): 14 s on 4 vCPUs (AMD EPYC).", "r²SCAN+rVV10 single point, 2 runs (18 atoms): 7 s (75 k-points) and 8 s (32 k-points, spin-polarised) on 16 vCPUs.", "r²SCAN+rVV10 relaxation (18 atoms, 32 k-points, 6 steps): 16 s on 16 vCPUs (Intel Xeon).", "r²SCAN+rVV10 single point with band energies, 2 runs (18 atoms, 32 k-points): 10 s (bands at 28 k-points) and 10 s (bands at 16 k-points) on 16 vCPUs (Intel Xeon).", "Together these used 15 vCPU-minutes."]}}